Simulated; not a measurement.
{"material": "amorphous HfO₂", "defect": "Ba in place of Hf", "method": "These results are calculated by density functional theory, in the hybrid HSE06 unless a key names another functional. The film is modelled by 6 periodic cells, with no surface, which were chosen from 12 for a low energy and a wide gap. First the learned potential PET-MAD-S 1.6 quenched them from the melt at about 70 K/ps, with springs to keep hot anions from pairing. r²SCAN then aged each by keeping whichever of over 100 local disturbances lowered it, and r²SCAN+rVV10 relaxed it to zero stress. Plain r²SCAN then relaxed its atoms once more. Each site is a random Hf atom of a cell. The film only relaxes about the defect, and isn't melted or annealed with it, so an impurity that was there during growth may be bonded otherwise. Our plane-wave PAW DFT code relaxed each charge at fixed volume and spin, first in r²SCAN (500 eV) from distorted starts and from the neighbouring charges' structures, and then in HSE06 (450 eV) from the best of those, at Γ. Spin–orbit coupling and zero-point motion are left out. Charged cells have Kumagai and Oba's correction, and vertical levels that of Gake et al., both in our own code, with the film's dielectric constants from perturbation theory in r²SCAN, at Γ in one to three of its cells. A carrier that is trapped away from the defect gets a point charge of its own, even in a neutral cell. Where such a neutral has one pair and no spin, the defect's point charge is shifted by the dipole of the ions' moves. With a distant carrier the correction is rough, and can be off by more than the error stated below.", "known_error": "In our tests, mostly on vacancies, H and main-group guests in oxides and nitrides, a site's thermodynamic level in HSE06 moved by 0.05 eV in VASP at the same structures (root mean square), by 0.2 in a cell four times as large, and by 0.2 with 60% more starts, which moved a mean of six sites by 0.1. Most hardly moved, and a few by 1 eV or more. Those starts moved HSE06's vertical levels by 0.4 eV, and formation energies in both HSE06 and r²SCAN by 0.2, apart from two sites in Si₃N₄. Where we compared them, HSE06's gaps of such cells lay from about 1.5 eV under measured ones (SiO₂ and AlN) to about 1 over (Nb₂O₅), so whether a level near an edge is in a real film's gap isn't settled.", "check_against_measurements": "In HSE06, eleven vertical levels in amorphous oxides were 0.9 eV from measured absorption, photoemission and detrapping energies (root mean square), which misses our bar of 0.6, though an absorption also has the attraction that these leave out. The error in a change was 1.2 eV, against 2.1 for predicting none. HSE06's thermodynamic levels in two silicate glasses failed against redox potentials in melts: under 80% of pairs were in order, and changes were worse than predicting none. A melt compensates each charge and these cells don't, and the errors follow the defect's charge, by about 1 eV for each unit.", "definitions": "A level is the Fermi level at which two relaxed charges are equal in energy, whatever barrier lies between them. A vertical level keeps the atoms of its first charge, and has no attraction between electron and hole. Each method's edges are its own highest filled and lowest empty levels of the same cell with nothing added. They can be tail states, and they and the film's own traps can lie on the miscoordinated atoms that a fast quench leaves. U is the level at which a charge gains an electron less that at which it loses one. It is given only at sites where every carrier is on or beside the defect, and the spin on the Ba changes in both steps with no bond between anions made or broken, so its mean needn't be the difference of the mean levels. A carrier counts as spread if under about half of it lies in a sphere of 15 atoms' volume. So small a cell can't hold a shallow, hydrogen-like state. A state with no unpaired electron is spin-restricted. Some vertical levels' final states were also tried with two unpaired electrons, of parallel or opposed spins, and the lowest that is on or beside the defect counts. Each method has its own state of each charge, which is the lowest that it found before any correction, except that one with a spread carrier has to be 0.7 eV lower to count, and one with a carrier trapped elsewhere 0.5 eV. Charges that weren't tried can be lower, as the film itself can trap further carriers. A bond is any contact within 0.45 Å of the covalent radii's sum that no third atom bridges at over 80°. But two cations, or two anions, that have two N or O neighbours in common count as bonded only if they share a filled orbital near the gap. Formation energies have the Fermi level at the method's own valence edge, and exchange atoms with bcc Ba and hcp Hf. They leave out what the glass itself gained, where undoing the defect shows a gain. If the Ba held all the change, its formal valence would be the charge plus 4.", "charges_tried": ["0", "−1", "−2"], "sites": 5, "further_sites_left_out_as_their_cells_began_to_crystallise_in_the_search": ["site 2 of 6"], "levels": [{"charges": "0/−1", "above_valence_edge_in_hse06_ev": {"mean": 2.77, "standard_deviation": 0.43, "sites": 5}, "below_conduction_edge_in_hse06_ev": {"mean": 2.88, "standard_deviation": 0.46, "sites": 5}, "above_valence_edge_by_site_in_hse06_ev": [2.86, 2.86, 2.62, 2.16, 3.35], "above_valence_edge_where_all_carriers_are_on_or_beside_the_defect_in_hse06_ev": {"mean": 2.94, "standard_deviation": 0.37, "sites": 3}, "above_valence_edge_in_r2scan_ev": {"mean": 1.82, "standard_deviation": 0.46, "sites": 5}, "notes_on_hse06": ["At 3 of the 5 sites the spin changes on the atoms beside the Ba, and hardly on the Ba itself.", "At 1 of the 5 sites a carrier lies mainly on the film's atoms beyond the defect's first neighbours at charge 0, in a trap that the film has anyway or that the defect made.", "At 1 of the 5 sites a carrier lies mainly on the film's atoms beyond the defect's first neighbours at charge 0 and −1, in a trap that the film has anyway or that the defect made."]}, {"charges": "−1/−2", "above_valence_edge_in_hse06_ev": {"mean": 1.51, "standard_deviation": 0.33, "sites": 5}, "below_conduction_edge_in_hse06_ev": {"mean": 4.15, "standard_deviation": 0.26, "sites": 5}, "above_valence_edge_by_site_in_hse06_ev": [1.19, 1.9, 1.35, 1.82, 1.27], "above_valence_edge_where_all_carriers_are_on_or_beside_the_defect_in_hse06_ev": {"mean": 1.43, "standard_deviation": 0.32, "sites": 4}, "above_valence_edge_in_r2scan_ev": {"mean": 0.81, "standard_deviation": 0.32, "sites": 5}, "notes_on_hse06": ["At 4 of the 5 sites the spin changes on the atoms beside the Ba, and hardly on the Ba itself.", "At 1 of the 5 sites a carrier lies mainly on the film's atoms beyond the defect's first neighbours at charge −1, in a trap that the film has anyway or that the defect made."]}, {"charges": "0/−2", "above_valence_edge_in_hse06_ev": {"mean": 2.14, "standard_deviation": 0.19, "sites": 5}, "below_conduction_edge_in_hse06_ev": {"mean": 3.52, "standard_deviation": 0.17, "sites": 5}, "above_valence_edge_by_site_in_hse06_ev": [2.02, 2.38, 1.98, 1.99, 2.31], "above_valence_edge_where_all_carriers_are_on_or_beside_the_defect_in_hse06_ev": {"mean": 2.23, "standard_deviation": 0.21, "sites": 3}, "above_valence_edge_in_r2scan_ev": {"mean": 1.31, "standard_deviation": 0.22, "sites": 5}, "notes_on_hse06": ["At 2 of the 5 sites a carrier lies mainly on the film's atoms beyond the defect's first neighbours at charge 0, in a trap that the film has anyway or that the defect made."]}], "vertical_levels": [{"from_charge": "−1", "to_charge": "0", "above_valence_edge_in_hse06_ev": {"mean": -0.23, "sites": 1}, "below_conduction_edge_in_hse06_ev": {"mean": 5.78, "sites": 1}, "above_valence_edge_by_site_in_hse06_ev": [null, null, -0.23, null, null], "notes_on_hse06": ["At 4 of the 5 sites there is no value, as a carrier lay away from the defect, the orbital nearest the gap wasn't the defect's, the changed state wasn't found on it, or a calculation failed. Any mean leaves such sites out.", "At 1 of the 5 sites it lies within the valence band."]}, {"from_charge": "−1", "to_charge": "−2", "above_valence_edge_in_hse06_ev": {"mean": 3.06, "standard_deviation": 0.45, "sites": 4}, "below_conduction_edge_in_hse06_ev": {"mean": 2.57, "standard_deviation": 0.4, "sites": 4}, "above_valence_edge_by_site_in_hse06_ev": [2.57, 3.68, 3.01, null, 2.99], "notes_on_hse06": ["At 1 of the 5 sites there is no value, as a carrier lay away from the defect, the orbital nearest the gap wasn't the defect's, the changed state wasn't found on it, or a calculation failed. Any mean leaves such sites out."]}, {"from_charge": "−2", "to_charge": "−1", "above_valence_edge_in_hse06_ev": {"mean": 0.27, "standard_deviation": 0.14, "sites": 3}, "below_conduction_edge_in_hse06_ev": {"mean": 5.38, "standard_deviation": 0.04, "sites": 3}, "above_valence_edge_by_site_in_hse06_ev": [0.24, 0.42, 0.15, null, null], "notes_on_hse06": ["At 2 of the 5 sites there is no value, as a carrier lay away from the defect, the orbital nearest the gap wasn't the defect's, the changed state wasn't found on it, or a calculation failed. Any mean leaves such sites out."]}], "states_in_hse06": [{"charge": "0", "sites_by_where_its_carriers_lie": {"on or beside the defect": 3, "some trapped elsewhere in the film": 2}, "sites_where_it_is_the_lowest_of_the_charges_tried_somewhere_in_the_gap": 5, "sites_by_unpaired_electrons": {"0": 5}, "sites_with_a_new_bond_between_anions": {"O–O": 5}, "the_guests_spin_and_bonds_are_of": "the 3 of these sites with no carrier elsewhere", "bonds_of_the_added_Ba": {"O": {"mean_number": 9.0, "mean_length_angstrom": 2.74}}, "formation_energy_in_r2scan_ev": null}, {"charge": "−1", "sites_by_where_its_carriers_lie": {"on or beside the defect": 4, "some trapped elsewhere in the film": 1}, "sites_where_it_is_the_lowest_of_the_charges_tried_somewhere_in_the_gap": 0, "sites_by_unpaired_electrons": {"1": 5}, "sites_by_element_with_most_spin": {"O": 5}, "the_guests_spin_and_bonds_are_of": "the 4 of these sites with no carrier elsewhere", "spin_on_the_added_Ba_where_the_state_has_unpaired_electrons": {"mean": 0.01, "standard_deviation": 0.02, "sites": 4}, "bonds_of_the_added_Ba": {"O": {"mean_number": 8.0, "mean_length_angstrom": 2.64}}, "formation_energy_in_r2scan_ev": null}, {"charge": "−2", "sites_where_it_is_the_lowest_of_the_charges_tried_somewhere_in_the_gap": 5, "sites_by_unpaired_electrons": {"0": 5}, "bonds_of_the_added_Ba": {"O": {"mean_number": 8.0, "mean_length_angstrom": 2.66}}, "formation_energy_in_r2scan_ev": null}], "film": {"cells": 6, "atoms_in_a_cell": {"Hf": 36, "O": 72}, "atoms_of_all_its_cells_by_number_of_bonds_in_r2scan": {"Hf": {"5": 4, "6": 77, "7": 113, "8": 20, "9": 2}, "O": {"2": 9, "3": 265, "4": 152, "5": 6}}, "density_in_r2scan_rvv10_g_per_cm3": 9.64, "static_dielectric_constant_in_r2scan": 19.14, "electronic_dielectric_constant_in_r2scan": 4.52, "gap_in_hse06_ev": 5.62, "gap_in_r2scan_ev": 4.49, "cells_found_to_trap_one_hole_stably_with_nothing_added_in_hse06": "6 of 6", "level_of_that_hole_above_valence_edge_in_hse06_ev": {"mean": 1.0, "standard_deviation": 0.14, "sites": 6}, "cells_found_to_trap_one_electron_stably_with_nothing_added_in_hse06": "5 of 5", "level_of_that_electron_above_valence_edge_in_hse06_ev": {"mean": 5.04, "standard_deviation": 0.13, "sites": 5}}, "run_times": ["a batch of r²SCAN relaxations in our DFT code, 100 runs (108 atoms): 16 to 770 s each on 16 vCPUs (AMD EPYC, Intel Xeon).", "a batch of HSE06 relaxations in our DFT code, 44 runs (108 atoms): 60 to 1,712 s each on 16 vCPUs (AMD EPYC).", "a batch of HSE06 single points in our DFT code, 5 runs (108 atoms): 50 to 427 s each on 16 vCPUs (AMD EPYC).", "a further r²SCAN relaxation in our DFT code: 100 s on 16 vCPUs (Intel Xeon).", "a further r²SCAN relaxation in our DFT code, 3 runs: 90 to 243 s each on 8 vCPUs (Intel Xeon).", "a further HSE06 relaxation in our DFT code, 3 runs: 239 to 644 s each on 8 vCPUs (Intel Xeon).", "a further HSE06 single point in our DFT code, with no result (108 atoms): 3 s on 8 vCPUs (Intel Xeon).", "a further HSE06 single point in our DFT code, 2 runs (108 atoms): 399 to 550 s each on 8 vCPUs (Intel Xeon).", "a further HSE06 relaxation in our DFT code, 2 runs (108 atoms): 203 to 426 s each on 16 vCPUs (Intel Xeon)."]}